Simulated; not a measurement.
{"formula": "Cu5AuGa2", "space_group": "I4/mmm", "property": "Bader charges", "method": {"name": "r²SCAN, with Bader's analysis of the density", "program": "our DFT code", "known_error": "In our tests on over 100 crystals, our DFT code's and VASP's mean charges of an element differed by 0.01 e in the median, and by about 0.3 e at most, in perchlorates, where our DFT code's match a calculation with all the electrons."}, "notes": ["Sites are numbered by element in the order of the structure's list, and are given only where an element's atoms differ by 0.05 e or more.", "A Bader charge is not an oxidation state: in a salt it's usually smaller, and in an alloy it also counts how the atoms share the space.", "Our own script averages the atoms' charges, and gives any maximum of the density on a bond between two like atoms of a non-metal or metalloid to those atoms.", "Electrons between the atoms, as in an electride, count as an atom's unless the density has a maximum there.", "The values leave out spin–orbit coupling."], "values": {"mean_charges_e": {"Cu": 0.01, "Au": -0.72, "Ga": 0.34}, "charges_of_unlike_sites_e": {"Cu1": -0.08, "Cu2": 0.03}, "mean_basin_volumes_Å3": {"Cu": 12.1, "Au": 18.1, "Ga": 13.0}}, "structure": {"cell": {"a": 5.363, "c": 7.268}, "sites": [["Cu", "2a", 0, 0, 0], ["Cu", "8f", 0.25, 0.25, 0.25], ["Au", "2b", 0, 0, 0.5], ["Ga", "4c", 0, 0.5, 0]], "relaxed_in": "r²SCAN", "starting_structure": "a calculated one from the Alexandria database"}, "ground_state": {"method": "r²SCAN", "program": "our DFT code", "energy_above_hull_meV_per_atom": 46, "magnetic_order": "none"}, "notes_on_the_results": {"notes": ["The remaining notes are on the crystal's structure and ground state.", "The crystal's relaxation began in space group I4mm with 8 atoms in the primitive cell, and ended within 0.03 Å of the higher symmetry of space group I4/mmm."]}, "run_times": {"this_property": ["Our DFT code, r²SCAN single point with Bader charges (8 atoms, 10×10×10 k-mesh): 40 s on 4 vCPUs (AMD EPYC)."]}}